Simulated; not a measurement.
{"formula": "Sr2Bi2O5", "space_group": "Pnma", "property": "electronic permittivity and Born charges", "method": {"name": "HSE06 perturbation theory, with the ions held, on the structure from r²SCAN", "program": "dft", "known_error": "In our tests of HSE06 on 19 crystals without moments, the electronic permittivity was typically 2% from the measured one, and at worst 35% too low."}, "notes": ["The indices and the reflectance, at normal incidence, hold well below the gap and above the vibrations, and the polarisability is by Clausius and Mossotti's relation. A single permittivity is a mean over directions, and the single index and the reflectance follow from the mean electronic permittivity. The principal indices are listed lowest first, and the birefringence is their spread.", "Tensors have x along a and y in the plane of a and b, and a Born tensor is that of the atom at its site's listed position, with a row for each direction of the field. An element's sites are numbered in the structure's order.", "The structure's stability wasn't tested in HSE06.", "The values leave out spin–orbit coupling."], "caution": "The crystal's structure or ground state is in some doubt; see the notes after the results.", "values": {"electronic_permittivity": 3.94, "refractive_index": 1.98, "principal_refractive_indices": [1.908, 1.984, 2.06], "birefringence": 0.153, "reflectance_below_the_gap": 0.109, "electronic_polarisability_Å3_per_formula_unit": 20.2, "electronic_permittivity_tensor": [[3.64, 0, 0], [0, 3.94, 0], [0, 0, 4.24]], "born_charges_e": [{"site": "Sr1", "mean": 2.57, "tensor": [[2.62, 0, 0.04], [0, 2.75, 0], [0.05, 0, 2.34]]}, {"site": "Sr2", "mean": 2.6, "tensor": [[2.75, 0, -0.03], [0, 2.58, 0], [-0.05, 0, 2.47]]}, {"site": "Bi1", "mean": 2.73, "tensor": [[2.47, 0, -0.32], [0, 3.05, 0], [-0.73, 0, 2.68]]}, {"site": "Bi2", "mean": 2.7, "tensor": [[2.49, 0, 0.35], [0, 3.05, 0], [0.76, 0, 2.55]]}, {"site": "O1", "mean": -2.43, "tensor": [[-1.46, 0, -0.03], [0, -1.23, 0], [-0.1, 0, -4.58]]}, {"site": "O2", "mean": -2.04, "tensor": [[-2.2, -0.39, -0.11], [-0.88, -2.55, -0.17], [0.07, 0.18, -1.37]]}, {"site": "O3", "mean": -2.05, "tensor": [[-2.23, -0.37, 0.1], [-0.88, -2.55, 0.15], [-0.1, -0.19, -1.35]]}]}, "structure": {"cell": {"a": 14.385, "b": 6.185, "c": 7.671}, "sites": [["Sr", "4c", 0.0533, 0.25, 0.1233], ["Sr", "4c", 0.0661, 0.25, 0.6267], ["Bi", "4c", 0.3089, 0.25, 0.369], ["Bi", "4c", 0.3161, 0.25, 0.8836], ["O", "4c", 0.258, 0.25, 0.6282], ["O", "8d", 0.0864, 0.5102, 0.3674], ["O", "8d", 0.0929, 0.511, 0.882]], "relaxed_in": "r²SCAN", "starting_structure": "a calculated one from the Materials Project"}, "ground_state": {"method": "r²SCAN", "program": "dft", "energy_above_hull_meV_per_atom": 0, "magnetic_order": "none"}, "notes_on_the_results": {"notes": ["The field's k-mesh was a little too coarse. So the response is corrected by two thirds of the change that r²SCAN shows from that mesh to a converged one, since HSE06's electronic permittivity changed by about that share in our tests. Uncorrected, its mean is 3.89.", "The remaining notes are on the crystal's structure and ground state.", "Learned potentials relaxed some other structures of this formula and put them higher, and DFT didn't calculate them, so one may still be lower.", "Without spin–orbit coupling, a wide gap in r²SCAN of an oxide of Bi is typically within about 10% of the measured edge of absorption."]}, "run_times": {"this_property": ["HSE06 single point (36 atoms, 8 k-points): 1.8 min on 16 vCPUs (AMD EPYC).", "HSE06 DFPT permittivity and Born charges with their ground state (36 atoms, 8 k-points): 2.1 h on 16 vCPUs (AMD EPYC).", "r²SCAN DFPT permittivity and Born charges with their ground state (36 atoms, 8 k-points): 1.7 min on 16 vCPUs (AMD EPYC).", "r²SCAN DFPT permittivity and Born charges with their ground state (36 atoms, 24 k-points, 192-point k-mesh for the field's response in a reduced basis): 2.7 min on one H100 GPU.", "Together these used 35 vCPU-hours and 2.7 min of an H100."]}}